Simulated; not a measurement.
{"formula": "Sr2MgSbO6", "space_group": "R-3", "property": "relaxed structure and formation energy", "method": {"name": "r²SCAN", "program": "dft", "known_error": "On oxides and halides in our tests, it missed measured formation enthalpies by 0.07 eV per atom and volumes by 1% on average. Its competing phases and elements may have used any of our builds. Put on one zero, their energies agreed within 0.13 meV per atom in nine of ten, but about one magnetic run in fifty ended in another state."}, "notes": ["A learned potential took the relaxation's first steps, and DFT finished it. No distortion of lower symmetry was looked for, except any that an order of spins or orbitals brings, so the crystal may be unstable against one.", "The values with spin–orbit coupling rest on a further run, with no atom moved and the spins started along c. All the others leave it out.", "The hull is built from a list of measured and predicted phases of these elements, in the same method. Most of those were relaxed by a learned potential and then loosely by DFT, which in a few left the potential's cell as it was.", "The states at the Fermi level are averaged over about 0.1 eV.", "The formation energy is relative to fcc Sr (ferromagnetic in r²SCAN, unlike the real metal; the moments lower that metal by about 8 meV per Sr atom), hcp Mg, rhombohedral Sb and O₂ molecules.", "Our list of phases has no other structure of this formula, so none was compared.", "r²SCAN can give a metal moments that are too large, or that the real one lacks, and can choose the wrong order."], "caution": "Some of these results are doubtful; see the notes after them.", "structure": {"cell": {"a": 5.663, "c": 13.779}, "sites": [["Sr", "6c", 0, 0, 0.2499], ["Mg", "3a", 0, 0, 0], ["Sb", "3b", 0, 0, 0.5], ["O", "18f", 0.0071, 0.4711, 0.2485]], "relaxed_in": "r²SCAN", "before_relaxation": {"source": "a calculated one from the Alexandria database", "space_group": "P-1", "cell": {"a": 5.705, "b": 5.71, "c": 5.71, "alpha": 60.33, "beta": 60.17, "gamma": 60.19}, "sites": [["Sr", "2i", 0.2502, 0.2518, 0.2481], ["Mg", "1a", 0, 0, 0], ["Sb", "1h", 0.5, 0.5, 0.5], ["O", "2i", 0.2223, 0.2877, 0.762], ["O", "2i", 0.2576, 0.7914, 0.6978], ["O", "2i", 0.2852, 0.7283, 0.2246]]}}, "values": {"formation_energy_eV_per_atom": -2.478, "energy_above_hull_meV_per_atom": 36, "cohesive_energy_eV_per_atom": 4.97, "band_gap_eV": 0.0, "states_at_fermi_level_per_eV_per_atom": 0.43, "unenhanced_sommerfeld_coefficient_mJ_per_K2_per_mol_of_atoms": 1.01, "density_g_per_cm3": 5.43, "volume_Å3_per_atom": 12.75, "magnetic_order": "ferromagnetic", "kind_of_order_is_decided_in_this_method": true, "net_moment_μB_per_formula_unit": 1.0, "formation_energy_with_spin_orbit_eV_per_atom": -2.474, "band_gap_with_spin_orbit_eV": 0.0, "states_at_fermi_level_with_spin_orbit_per_eV_per_atom": 0.43, "dimensions_of_bonding": 3, "is_polar": false, "nearest_neighbours_Å": {"Sb–O": 1.97, "Mg–O": 2.05, "Sr–O": 2.65}, "neighbours": {"Sr": "12 O at 2.65 to 3.02 Å [SrO₁₂ cuboctahedron]", "Mg": "6 O at 2.05 Å [MgO₆ octahedron]", "Sb": "6 O at 1.97 Å [SbO₆ octahedron]", "O": "1 Sb at 1.97 Å, 1 Mg at 2.05 Å and 4 Sr at 2.65 to 3.02 Å"}, "shortest_distances_of_other_pairs_Å": {"Sr–Mg": 3.44, "Sr–Sb": 3.45, "Sr–Sr": 3.99, "Mg–Sb": 4.0}, "lowest_mixture_of_other_formulas": [{"formula": "Sr3MgSb2O9", "space_group": "P-3m1", "share_of_atoms": 0.75, "formation_energy_eV_per_atom": -2.537, "structure_is_from": "Alexandria"}, {"formula": "SrO2", "space_group": "C2/c", "share_of_atoms": 0.15, "formation_energy_eV_per_atom": -2.097, "structure_is_from": "OQMD"}, {"formula": "MgO", "space_group": "Fm-3m", "share_of_atoms": 0.1, "formation_energy_eV_per_atom": -2.973, "structure_is_from": "the Materials Project"}], "energy_above_that_mixture_meV_per_atom": 36}, "notes_on_the_results": {"notes": ["The crystal's relaxation began in space group P-1 with 10 atoms in the primitive cell, and ended within 0.03 Å of the higher symmetry of space group R-3.", "Through its 12 O, Sr shares faces with 6 Sr, 4 Mg and 4 Sb, and corners with 12 Sr. Through its 6 O, Mg shares faces with 8 Sr, and corners with 6 Sb. Through its 6 O, Sb shares faces with 8 Sr, and corners with 6 Mg.", "The SrO₂ in the mixture lies 9 meV per atom below a measured form, which is in space group I4/mmm (COD 1010114).", "The crystal's carriers and moments are those of holes in its anions' p bands. A functional without exact exchange spreads such holes too far, and so can a hybrid on the same symmetric structure. A real crystal would probably trap them, on single anions or in bonds between two, and not be a magnetic metal."]}, "run_times": {"relaxation_and_ground_state": ["The learned potential PET-MAD, first guess at the structure, which DFT may not use (10 atoms): 14 s on 4 vCPUs (AMD EPYC).", "r²SCAN single point, 2 runs (10 atoms): 13 s (4×4×4 k-mesh, spin-polarised) and 13 s (6×6×6 k-mesh, light settings) on 4 vCPUs (AMD EPYC).", "r²SCAN single point, 7 runs (spin-polarised, light settings): from 8 s to 16 s (both of those: 10 atoms, 6×6×6 k-mesh) on 16 vCPUs (AMD EPYC), summing to 84 s.", "r²SCAN relaxation, 4 runs (10 atoms): from 18 s (9×9×9 k-mesh, 2 steps) to 50 s (7×7×7 k-mesh, spin-polarised, 10 steps) on 16 vCPUs (AMD EPYC), summing to 2.3 min.", "r²SCAN single point with band energies, 2 runs (10 atoms, 9×9×9 k-mesh, spin-polarised): 23 s (bands at 28 k-points) and 37 s (bands at 868 k-points) on 16 vCPUs (AMD EPYC).", "r²SCAN single point with density of states (10 atoms, 5×5×5 k-mesh, 10×10×10 k-mesh for the density of states, spin-polarised): 14 s on 16 vCPUs (AMD EPYC).", "r²SCAN+SOC single point with density of states (10 atoms, 5×5×5 k-mesh, 10×10×10 k-mesh for the density of states): 57 s on 16 vCPUs (AMD EPYC).", "Together these used 97 vCPU-minutes."]}}